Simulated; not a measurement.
{"film": "amorphous Ta₂O₅", "guest": "Cd", "method": "Plane-wave PAW DFT in our DFT code, at Γ, in fixed periodic cells with one added atom of the guest. Many starts were proposed by a learned potential, and r²SCAN found every structure here, with a cutoff of 330 eV, coarse grids and a held total spin. Energies are single points at those structures, with a free spin and the program's search for lower electronic states, in r²SCAN, r²SCAN+rVV10 and PBEsol at 570 eV, and in HSE06 and DD-PBE0 at 510 eV. (The cutoffs are smooth, and the program's warnings quote their upper ends, 10% higher.) Another method may prefer another site, spin or path than r²SCAN's. DD-PBE0 is PBE0 with 1/ε∞ of exact exchange, here 0.23. A full shell with a wide gap was tested for a magnetic state only in r²SCAN. There is no spin–orbit coupling, and no thermal or zero-point term. A cell's highest filled and lowest empty Kohn–Sham levels are given where they lie at the guest, shifted for its images, which can put them outside the gap.", "cells": "The film is modelled by 6 periodic cells, with no surface, which were chosen from 8 for a low energy and a wide gap. First the learned potential PET-MAD-S 1.6 quenched them from the melt at a median rate of about 70 K/ps, with springs to keep hot anions from pairing. r²SCAN, in an earlier build of our DFT code, then aged each by keeping whichever of over 100 local disturbances lowered it, and r²SCAN+rVV10 relaxed it to zero stress. This record uses 3 of them.", "check_against_measurements": "We found no measured energy of solution or charge level to check these against. Ten ions' bonds in silica, two silicate glasses and As₂Se₃ were a mean of 3.7% from those in X-ray absorption, and mostly too long, which missed our mark of 3%. The measured ions have compensating charges nearby, which these lack, and six are in a glass of another composition.", "known_errors": "Cells scatter by a median 0.14 eV, and in 10 trials another seed's first search moved the stablest energy by a mean of 0.15 eV (each about 6% of a typical one), and at worst by 0.65 eV. In cells four times as large, 9 energies at charge +1 moved by a mean of 0.02 eV (about 1%), 16 at +2 by 0.10 eV (2%), and 10 at higher charges by 0.25 eV (5%), and at worst by 0.53 eV. About a tenth of charged sites have a potential that is centred away from the guest, and can be further off. VASP's r²SCAN, at the same structures, differed from 21 energies of solution by a mean of 0.04 eV (1.5%). A search twice as hard found a site over 0.1 eV lower for 16 of 81 charges, and ended that much higher for 3. Real films have rarer and deeper sites, and other defects, than a few small cells do, and their density may differ.", "film_alone": {"atoms_in_a_cell": {"O": 75, "Ta": 30}, "density_g_per_cm3": 7.82, "r²SCAN_permittivity_at_Γ_as_a_median_of_three_cells": {"static": 22.33, "optical": 4.35}, "gap_at_Γ_eV": {"r²SCAN": 3.74, "r²SCAN+rVV10": 3.73, "PBEsol": 3.27, "HSE06": 4.81, "DD-PBE0": 5.39}}, "definitions": "An energy of solution is that of moving one atom from its own crystal (hcp Cd, relaxed in each semilocal method on a dense mesh), or from the vacuum, to the lowest site found in a cell. Any electrons go to or from the middle of that method's gap. A real contact sets another Fermi level, and each eV higher adds the charge × 1 eV, so a negative energy needn't mean that the metal dissolves. A charge is the whole cell's, and needn't be the guest's oxidation state. Its images are corrected by Kumagai and Oba's scheme. Charges from 0 to +2 were tried. A learned potential relaxed over 100 starts in a cell, in its voids and its bonds, and at each charge r²SCAN relaxed the lowest few and some others. In cell 1 r²SCAN also started from low sites found there for Sn, Mo and In. In cell 2 r²SCAN also started from low sites found there for In, Sn and Au. In cell 3 r²SCAN also started from low sites found there for W, Mo and Ru. The guest replaces no atom, so a slow reaction with the film could end lower. A charge has values only if r²SCAN leaves no loose electron, hole or spin in the film in at least half of the cells, though the film's own bonds may take up or give a pair of electrons. A level under 0 or over the gap lies in a band. Two of the film's atoms count as bonded up to 0.33 Å over their covalent radii's sum, unless both are Si, Ge, B or P and they share two or more N, O or C neighbours. A bond is listed as broken or made only if their distance also changes by over 0.5 Å, and a metal's contacts with metals, Si or Ge aren't listed.", "stablest_charge_at_mid-gap": {"r²SCAN": "+2", "r²SCAN+rVV10": "+2", "PBEsol": "+2", "HSE06": "+2", "DD-PBE0": "+2"}, "its_mean_energy_of_solution_eV": {"from_its_crystal": {"r²SCAN": -1.36, "r²SCAN+rVV10": -1.54, "PBEsol": -0.92}, "from_the_free_atom": {"r²SCAN": -2.43, "r²SCAN+rVV10": -2.87, "PBEsol": -2.11, "HSE06": -2.32, "DD-PBE0": -2.29}}, "mean_charge_levels_over_the_valence_edge_eV": {"r²SCAN": {"+2/0": 3.21}, "r²SCAN+rVV10": {"+2/0": 3.19}, "PBEsol": {"+2/0": 2.83}, "HSE06": {"+2/0": 3.99}, "DD-PBE0": {"+2/0": 4.26}}, "methods_agree_on": {"the_stablest_charge": true, "the_sign_from_its_crystal": true, "the_sign_from_the_free_atom": true}, "by_charge": {"0": {"mean_from_its_crystal_eV": {"r²SCAN": 1.32, "r²SCAN+rVV10": 1.11, "PBEsol": 1.47}, "mean_from_the_free_atom_eV": {"r²SCAN": 0.25, "r²SCAN+rVV10": -0.22, "PBEsol": 0.28, "HSE06": 0.84, "DD-PBE0": 0.83}, "r²SCAN_lowest_sites": {"cell 1": {"from_its_crystal_eV": 1.26, "film's_bonds_changed": "none", "neighbours_Å": "O 2.47, O 2.54, Ta 2.94", "guest's_Bader_charge_e": 0.47, "cell's_moment_μB": 0, "highest_filled_level": {"over_the_film's_valence_edge_eV": 2.39, "share_on_the_guest": 0.44}, "atoms_within_3.6_Å_of_the_guest_xyz": "O 0.47 0.89 2.26; O 1.26 2.20 -0.14; O -1.30 2.37 0.85; O -0.98 -2.32 -1.45; Ta -2.54 -1.00 -1.08; O 2.93 -0.94 -0.53; O -2.18 0.40 -2.25; O -2.35 0.32 2.11; O 1.84 -1.59 2.14; O -0.42 2.36 -2.18; O -2.48 -2.23 0.49; O -0.12 -2.99 1.58; Ta -0.49 3.35 -0.50; O 1.64 -1.92 -2.46; Ta -1.14 1.88 2.78; O 2.99 0.80 1.76"}, "cell 2": {"from_its_crystal_eV": 1.27, "film's_bonds_changed": {"broken": {"Ta–O": 5}, "made": {"Ta–O": 4}}, "neighbours_Å": "O 2.13, O 2.18, O 2.27, O 2.46, O 2.47", "guest's_Bader_charge_e": 1.38, "cell's_moment_μB": 0, "atoms_within_3.6_Å_of_the_guest_xyz": "O 0.05 -1.81 1.12; O -1.97 0.74 -0.55; O 0.11 2.26 -0.23; O 2.22 0.83 0.65; O 1.00 -1.25 -1.88; O -1.34 1.33 2.38; O 2.73 -1.55 -0.09; O -2.31 -1.35 1.73; O 1.10 0.02 3.03; Ta -1.66 2.90 -0.83; Ta 1.98 2.80 0.36; Ta 1.69 -2.71 1.36; O -1.56 -1.59 -2.80; Ta 0.17 -0.75 -3.52"}, "cell 3": {"from_its_crystal_eV": 1.44, "film's_bonds_changed": {"made": {"Ta–O": 1}}, "neighbours_Å": "O 2.35, O 2.43, O 2.70, Ta 2.89", "guest's_Bader_charge_e": 0.34, "cell's_moment_μB": 0, "highest_filled_level": {"over_the_film's_valence_edge_eV": 2.14, "share_on_the_guest": 0.47}, "atoms_within_3.6_Å_of_the_guest_xyz": "O 0.05 -1.58 -1.74; O 0.99 -1.67 1.47; O -2.36 -1.10 -0.72; Ta 0.95 2.37 1.37; O 2.73 -0.80 -1.00; O 1.71 0.92 2.40; O -1.72 -1.65 2.07; O 0.57 3.19 -0.39; O 1.54 0.71 -2.82; O -0.83 2.55 1.95; Ta 1.70 -1.12 -2.68; Ta -1.77 -1.59 -2.44; Ta -3.12 -0.86 1.13; O -3.38 1.04 0.35"}}}, "+2": {"mean_from_its_crystal_eV": {"r²SCAN": -1.36, "r²SCAN+rVV10": -1.54, "PBEsol": -0.92}, "mean_from_the_free_atom_eV": {"r²SCAN": -2.43, "r²SCAN+rVV10": -2.87, "PBEsol": -2.11, "HSE06": -2.32, "DD-PBE0": -2.29}, "r²SCAN_lowest_sites": {"cell 1": {"from_its_crystal_eV": -1.3, "charge_correction_in_that_eV": 0.26, "film's_bonds_changed": "none", "neighbours_Å": "O 2.23, O 2.24, O 2.24, O 2.34, O 2.44", "guest's_Bader_charge_e": 1.4, "cell's_moment_μB": 0, "atoms_within_3.6_Å_of_the_guest_xyz": "O -1.45 0.28 1.67; O 1.49 -0.81 -1.46; O -1.32 1.21 -1.35; O 2.14 0.37 0.88; O 0.02 -1.91 1.51; O 1.37 2.41 -0.87; Ta -0.39 2.97 -1.03; O -1.47 2.81 0.68; Ta -1.59 -1.51 2.54; Ta 3.33 -0.62 -0.33; O 2.78 -2.24 0.43"}, "cell 2": {"from_its_crystal_eV": -1.63, "charge_correction_in_that_eV": 0.34, "film's_bonds_changed": {"broken": {"Ta–O": 4}, "made": {"Ta–O": 4}}, "neighbours_Å": "O 2.11, O 2.18, O 2.25, O 2.42, O 2.59", "guest's_Bader_charge_e": 1.4, "cell's_moment_μB": 0, "atoms_within_3.6_Å_of_the_guest_xyz": "O 0.21 -1.83 1.02; O -1.96 0.78 -0.54; O 0.14 2.23 -0.19; O 1.05 -1.07 -1.89; O 2.33 0.87 0.70; O -2.15 -1.23 1.68; O -1.36 1.46 2.31; O 2.86 -1.43 -0.12; O 1.16 0.15 3.03; Ta -1.71 2.82 -0.74; Ta 1.96 2.82 0.40; O -1.46 -1.51 -2.81; Ta 1.85 -2.76 1.22"}, "cell 3": {"from_its_crystal_eV": -1.16, "charge_correction_in_that_eV": 0.28, "film's_bonds_changed": "none", "neighbours_Å": "O 2.11, O 2.12, O 2.26, O 2.31, O 2.50, O 2.59", "guest's_Bader_charge_e": 1.39, "cell's_moment_μB": 0, "atoms_within_3.6_Å_of_the_guest_xyz": "O -0.79 -1.56 -1.17; O -0.52 1.27 1.61; O 2.22 -0.45 0.06; O -1.16 1.14 -1.65; O 1.41 1.86 -0.88; O -2.17 -1.00 1.00; O -0.02 -1.33 2.48; O 1.12 -0.32 -2.63; Ta -1.69 0.00 2.56; Ta 0.42 1.71 -2.70; Ta 2.80 1.58 0.26; O 2.20 1.26 2.03; Ta 0.29 -2.13 -2.60; Ta -2.68 -2.17 -0.42; Ta 2.81 -2.16 0.33"}}}}, "charges_with_no_value": {"+1": "In r²SCAN an electron lies in the film, away from the guest, in most or all of the cells."}, "doubts": ["Some of these results are doubtful; see the notes after them."], "notes_on_the_results": {"doubts": ["At charge 0 in cell 2, in r²SCAN, r²SCAN+rVV10, PBEsol, HSE06 and DD-PBE0, an electron lies in the film, away from the guest."]}, "run_times": ["the guest's starting places, by geometry alone, 3 runs: 5 to 10 s each on 4 vCPUs (AMD EPYC 9755).", "relaxations with a learned potential, and not DFT, 18 runs (106 atoms): 5 to 14 s each on one shared H100.", "relaxations at each charge, in r²SCAN at the searches' cutoff, in our DFT code, 3 runs (106 atoms): 32 to 69 s each on one H100.", "relaxations at each charge, in r²SCAN at the searches' cutoff, in our DFT code, 6 runs (106 atoms): 215 to 402 s each on 4 vCPUs (AMD EPYC 9755).", "relaxations of the film with the guest taken out, in r²SCAN at the searches' cutoff, in our DFT code, 4 runs (105 atoms): 87 to 242 s each on 4 vCPUs (AMD EPYC 9755).", "single points in r²SCAN, with the search for lower states, in our DFT code, 2 runs (105 atoms): 152 to 198 s each on 8 vCPUs (AMD EPYC 9755).", "single points in r²SCAN, then r²SCAN+rVV10, then PBEsol, with the search for lower states, in our DFT code, 9 runs (105 to 106 atoms): 105 to 894 s each on 8 vCPUs (AMD EPYC, AMD EPYC 9755).", "single points in HSE06, then DD-PBE0, with the search for lower states, in our DFT code, 3 runs (105 atoms): 15 to 18 s each on one H200.", "single points in HSE06, then DD-PBE0, with the search for lower states, in our DFT code, 6 runs (106 atoms): 18 to 54 s each on one H100.", "the free atom in r²SCAN, in our DFT code (1 atoms): 21 s on 8 vCPUs (AMD EPYC).", "the free atom in r²SCAN+rVV10, in our DFT code (1 atoms): 33 s on 8 vCPUs (AMD EPYC).", "the free atom in PBEsol, in our DFT code (1 atoms): 8 s on 8 vCPUs (AMD EPYC).", "the free atom in HSE06, in our DFT code (1 atoms): 29 s on 8 vCPUs (AMD EPYC).", "the free atom in DD-PBE0, in our DFT code (1 atoms): 43 s on 8 vCPUs (AMD EPYC 9755).", "the guest's own crystal, relaxed in r²SCAN, in our DFT code (2 atoms): 21 s on 8 vCPUs (AMD EPYC).", "the guest's own crystal, relaxed in r²SCAN+rVV10, in our DFT code (2 atoms): 26 s on 8 vCPUs (AMD EPYC).", "the guest's own crystal, relaxed in PBEsol, in our DFT code (2 atoms): 16 s on 8 vCPUs (AMD EPYC)."]}